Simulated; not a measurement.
{"formula": "Rb2NaCrCl6", "space_group": "Fm-3m", "property": "magnetic ground state among collinear orders", "method": {"name": "r²SCAN+U+rVV10 (U = 1 eV on Cr)", "program": "dft", "known_error": "On oxides and halides with a U in our tests, it told rightly whether a magnet has a net moment or is an antiferromagnet in 158 of 184, missed measured ordered moments by 0.3 μB on average, and gave an order to 10 of 11 that really have none. Its competing phases and elements may have used any of our builds. Put on one zero, their energies agreed within 0.13 meV per atom in nine of ten, but about one magnetic run in fifty ended in another state."}, "notes": ["The moments are spins alone, and a site's is that within a sphere whose radius is about 0.4 of its atom's shortest bond.", "In our tests on five chlorides and bromides, the gap in r²SCAN with a U was up to 1.5 eV too narrow."], "caution": "Some of these results are doubtful; see the notes after them.", "values": {"magnetic_order": "antiferromagnetic", "kind_of_order_is_decided_in_this_method": true, "net_moment_μB_per_formula_unit": 0.0, "site_moments_μB": {"Cr": [2.72, -2.72]}, "list_of_orders": [{"order": "the ground state's order (spins opposed in 2/3 of the Cr–Cr pairs at 7.11 Å)", "energy_meV_per_magnetic_atom": -1.5}, {"order": "spins opposed in half of the Cr–Cr pairs at 7.11 Å", "energy_meV_per_magnetic_atom": -1.1}, {"order": "parallel spins", "energy_meV_per_magnetic_atom": 0}, {"order": "no moments", "energy_meV_per_magnetic_atom": 3548}]}, "structure": {"cell": {"a": 10.052}, "sites": [["Rb", "8c", 0.25, 0.25, 0.25], ["Na", "4a", 0, 0, 0], ["Cr", "4b", 0.5, 0.5, 0.5], ["Cl", "24e", 0.266, 0, 0]], "relaxed_in": "r²SCAN+U+rVV10 (U = 1 eV on Cr)", "starting_structure": "a calculated one from the Materials Project"}, "ground_state": {"method": "r²SCAN+U+rVV10", "program": "dft", "energy_above_hull_meV_per_atom": 0}, "notes_on_the_results": {"notes": ["By their coarse meshes of k-points, the list's energies can be several meV off.", "Spins are opposed in 2/3 of the Cr–Cr pairs at 7.11 Å and in none at 10.05 Å. The spins form alternating (100) layers, 5.0 Å apart. With its spins parallel, the net moment is 3.00 μB per formula unit, which counts the spin outside the spheres too. The spins lie 7.1 Å or more apart and hardly couple, so they would be paramagnetic at all but the lowest temperatures.", "This is the lowest state found from four collinear starts. The list's distances and energies, per Cr, are from rougher runs with fewer k-points, on the structure relaxed from parallel spins. With the full k-points, and relaxed only where that promised a gain, this state lies 1.5 meV per Cr below parallel spins. Relaxing this order promised next to no gain, so its structure is the one to which the parallel start relaxed. In the list, the state at +3548 is a metal."]}}